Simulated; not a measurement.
{"formula": "CsLaCoCl6", "space_group": "C2", "property": "electric field gradients and quadrupole couplings", "method": {"name": "r²SCAN+U+rVV10 (U = 2.3 eV on Co)", "program": "dft", "known_error": "In our tests on 74 crystals, none a known magnet or with a U, 83 quadrupole couplings lay typically 10% from the measured ones, but small ones can be far off, and in four salts with nearly degenerate d orbitals Fe's Mössbauer splittings were mostly 1.6 to 3 times too large."}, "notes": ["The gradients are for atoms at rest. Vzz is the tensor's principal value of largest size. A coupling is the size of eQVzz/h, for the isotope's tabulated quadrupole moment Q (Stone, IAEA, INDC(NDS)-0833, 2021). A site's number counts its element's sites in the structure's order.", "The gradients are those of the magnetic state, whose order, uneven filling of the orbitals or slight distortion can give a site a gradient or an asymmetry that the structure's symmetry forbids. Where it makes a site's atoms differ, the largest is given. An NQR line leaves out the hyperfine field of that order, which would split it.", "The remaining notes are on the crystal's structure and ground state.", "The crystal's structure is within 0.1 Å of space group P312.", "In our tests on five chlorides and bromides, the gap in r²SCAN with a U was up to 1.5 eV too narrow.", "r²SCAN+U+rVV10 can choose the wrong magnetic order, or give one to a crystal that really has none.", "With a U, an order of the d orbitals can distort a crystal far more than it really does."], "caution": "The crystal's structure or ground state is in some doubt; see the notes after the results.", "values": {"sites": {"Cs": {"Vzz_1e21_V_per_m2": -5.24, "asymmetry": 0.04, "isotope": "133Cs", "quadrupole_coupling_size_MHz": 0.435, "highest_NQR_line_MHz": 0.093}, "La": {"Vzz_1e21_V_per_m2": 5.84, "asymmetry": 0.25, "isotope": "139La", "quadrupole_coupling_size_MHz": 29.1, "highest_NQR_line_MHz": 6.19}, "Co": {"Vzz_1e21_V_per_m2": 8.02, "asymmetry": 0.18, "isotope": "59Co", "quadrupole_coupling_size_MHz": 81.4, "highest_NQR_line_MHz": 17.4}, "Cl1": {"Vzz_1e21_V_per_m2": 5.94, "asymmetry": 0.67, "Vzz_axis": "towards a neighbouring Co", "isotope": "35Cl", "quadrupole_coupling_size_MHz": 11.7, "highest_NQR_line_MHz": 6.29}, "Cl2": {"Vzz_1e21_V_per_m2": 5.74, "asymmetry": 0.69, "Vzz_axis": "towards a neighbouring Co", "isotope": "35Cl", "quadrupole_coupling_size_MHz": 11.3, "highest_NQR_line_MHz": 6.1}, "Cl3": {"Vzz_1e21_V_per_m2": 5.88, "asymmetry": 0.64, "Vzz_axis": "towards a neighbouring Co", "isotope": "35Cl", "quadrupole_coupling_size_MHz": 11.6, "highest_NQR_line_MHz": 6.19}}}, "structure": {"cell": {"a": 6.806, "b": 11.909, "c": 7.592, "beta": 90.13}, "sites": [["Cs", "2a", 0, 0, 0], ["La", "2b", 0, 0.6658, 0.5], ["Co", "2b", 0, 0.334, 0.5], ["Cl", "4c", 0.126, 0.4827, 0.3021], ["Cl", "4c", 0.1548, 0.1929, 0.3059], ["Cl", "4c", 0.2077, 0.8257, 0.3071]], "relaxed_in": "r²SCAN+U+rVV10 (U = 2.3 eV on Co)", "starting_structure": "a calculated one from the Alexandria database"}, "ground_state": {"method": "r²SCAN+U+rVV10", "program": "dft", "energy_above_hull_meV_per_atom": 110, "magnetic_order": "ferromagnetic", "kind_of_order_is_decided_in_this_method": false}, "notes_on_the_results": {"notes": ["By Löwdin's projections, Cl1's p orbital along the axis of Vzz holds 1.80 electrons, and the two across it 1.85 each on average; Cl2's p orbital along the axis of Vzz holds 1.80 electrons, and the two across it 1.85 each on average; Cl3's p orbital along the axis of Vzz holds 1.80 electrons, and the two across it 1.85 each on average. These counts move charge from anions to cations, so they compare only between sites with like neighbours, and to about 0.03 electron. In our tests an imbalance of under 0.2 electron followed the gradient poorly.", "The remaining notes are on the crystal's structure and ground state.", "The crystal's relaxation began in space group P312 with 9 atoms in the primitive cell, and didn't keep that symmetry.", "The magnetic order is undecided, since the lowest states are too close to rank with confidence.", "The electrons with a U may settle in several states, and this is the lowest that a search found in this cell."]}, "run_times": {"this_property": ["r²SCAN+U+rVV10 single point with electric field gradients (9 atoms, 180 k-points, spin-polarised): 24 s on 16 vCPUs (AMD EPYC).", "r²SCAN+U+rVV10 single point (9 atoms, 180 k-points, spin-polarised): 65 s on 16 vCPUs (Intel Xeon).", "Together these used 24 vCPU-minutes."]}}